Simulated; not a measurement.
{"formula": "Mn4Fe2Ga3", "space_group": "P-3m1", "property": "orbital make-up of the electronic states", "method": {"name": "r²SCAN, with Löwdin's projections of the states", "program": "our DFT code", "known_error": "In our tests on 61 crystals, our DFT code and VASP agreed within 0.05 eV on a centre and 1 point on a share nine times in ten, but another choice of orbitals often changes a share by 10 to 60% of itself, and typically moves a centre by 0.1 eV, or by 0.3 for an early metal's d and 0.7 for a metal's p."}, "notes": ["Our DFT code projects the states on free atoms' orbitals, made orthogonal by Löwdin's method, and our own script averages over energy, so counts and shares are approximate.", "A shell's centre is the mean energy of the middle 80% of its filled states, over all its element's atoms, and its marks are the means around their 10% and 90% points. Its count includes its share of the bonds, so a formally empty shell has one too.", "Energies are from the Fermi level, and states are counted down to −12 eV, or −17 for Ga 4s and Ga 4p. A shell may have gaps between its marks, so its centre is a mean and needn't be a level. Weight in a distant band can pull a mark far out, and the centre too.", "Densities of states are of both spins, and are converged to about 5%, except beside narrow peaks and in dips. Those at the Fermi level are averaged over about 0.1 eV, so beside a steep edge they take in its tail.", "The rest of the states lies in shells that aren't named, such as most elements' outer s, or in no orbital, as between the atoms. Most metals' empty p shells aren't projected on, so their neighbours' counts and shares take in part of that weight.", "The remaining notes are on the crystal's structure and ground state.", "r²SCAN puts the magnetic metals Cr, Fe and Co too low in energy beside many of their compounds, so one that has been made can seem unstable, most of all where that element is among its competing phases.", "r²SCAN can give a metal moments that are too large, or that the real one lacks, and can choose the wrong order.", "r²SCAN's large moments on Mn made several metals' volumes over 5% too large in our tests."], "values": {"filled_shells": {"Mn 3d": {"electrons_per_atom": 5.7, "centre_eV": -2.66, "lower_mark_eV": -4.5, "upper_mark_eV": -0.9}, "Fe 3d": {"electrons_per_atom": 6.8, "centre_eV": -2.39, "lower_mark_eV": -4.3, "upper_mark_eV": -0.7}, "Ga 4s": {"electrons_per_atom": 1.2, "centre_eV": -7.41, "lower_mark_eV": -9.8, "upper_mark_eV": -3.2}, "Ga 4p": {"electrons_per_atom": 2.7, "centre_eV": -3.73, "lower_mark_eV": -7.5, "upper_mark_eV": -1.0}}, "states_at_the_fermi_level_per_eV_per_atom": 0.57, "mean_states_per_eV_per_atom_in_ranges_from_the_fermi_level": {"−1.5 to 0 eV": 0.76, "−0.3 to 0 eV": 0.49, "0 to 0.3 eV": 0.54, "0 to 1.5 eV": 0.6}, "shares_at_the_fermi_level_percent": {"Mn 3d": 45, "Fe 3d": 28, "Ga 4p": 14, "Ga 4s": 3, "the rest": 10}, "states_at_the_fermi_level_per_eV_per_atom_of_its_element": {"Mn 3d": 0.57, "Fe 3d": 0.73, "Ga 4s": 0.054, "Ga 4p": 0.24}}, "structure": {"cell": {"a": 4.231, "c": 7.886}, "sites": [["Mn", "2c", 0, 0, 0.3336], ["Mn", "2d", "1/3", "2/3", 0.1094], ["Fe", "2d", "1/3", "2/3", 0.4428], ["Ga", "1a", 0, 0, 0], ["Ga", "2d", "1/3", "2/3", 0.7579]], "relaxed_in": "r²SCAN", "starting_structure": "a calculated one from the Alexandria database"}, "ground_state": {"method": "r²SCAN", "program": "our DFT code", "energy_above_hull_meV_per_atom": 52, "magnetic_order": "ferromagnetic"}, "notes_on_the_results": {"notes": ["Within 1.5 eV of the Fermi level the density of states, per eV and atom and averaged over about 0.1 eV, is highest (1.14) at −0.80 eV. Within 1.5 eV of the Fermi level it is lowest (0.43) at +0.50 eV."]}, "run_times": {"this_property": ["Our DFT code, r²SCAN single point with density of states (9 atoms, 500 k-points, 2,916-point k-mesh for the density of states, spin-polarised): 40 s on 16 vCPUs (AMD EPYC)."]}}